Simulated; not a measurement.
{"formula": "LaAu2InAl", "space_group": "P4/nmm", "property": "Bader charges", "method": {"name": "r²SCAN, with Bader's analysis of the density", "program": "our DFT code", "known_error": "In our tests on over 100 crystals, our DFT code's and VASP's mean charges of an element differed by 0.01 e in the median, and by about 0.3 e at most, in perchlorates, where our DFT code's match a calculation with all the electrons."}, "notes": ["Sites are numbered by element in the order of the structure's list, and are given only where an element's atoms differ by 0.05 e or more.", "A Bader charge is not an oxidation state: in a salt it's usually smaller, and in an alloy it also counts how the atoms share the space.", "Our own script averages the atoms' charges, and gives any maximum of the density on a bond between two like atoms of a non-metal or metalloid to those atoms.", "Electrons between the atoms, as in an electride, count as an atom's unless the density has a maximum there.", "The values leave out spin–orbit coupling."], "values": {"mean_charges_e": {"La": 1.64, "Au": -1.78, "In": 0.24, "Al": 1.68}, "charges_of_unlike_sites_e": {"Au1": -1.86, "Au2": -1.7}, "mean_basin_volumes_Å3": {"La": 22.9, "Au": 29.4, "In": 21.6, "Al": 8.5}}, "structure": {"origin_choice": 2, "cell": {"a": 4.509, "c": 10.985}, "sites": [["La", "2c", 0.25, 0.25, 0.2377], ["Au", "2a", 0.75, 0.25, 0], ["Au", "2c", 0.25, 0.25, 0.6566], ["In", "2b", 0.75, 0.25, 0.5], ["Al", "2c", 0.25, 0.25, 0.883]], "relaxed_in": "r²SCAN", "starting_structure": "a calculated one from the Open Quantum Materials Database"}, "ground_state": {"method": "r²SCAN", "program": "our DFT code", "energy_above_hull_meV_per_atom": 0, "magnetic_order": "none"}, "run_times": {"this_property": ["Our DFT code, r²SCAN single point with Bader charges (10 atoms, 384 k-points): 43 s on 4 vCPUs (AMD EPYC)."]}}